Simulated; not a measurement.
{"formula": "CaLa2Ni8Pt", "space_group": "R-3m", "property": "orbital make-up of the electronic states", "method": {"name": "r²SCAN, with Löwdin's projections of the states", "program": "our DFT code", "known_error": "In our tests on 61 crystals, our DFT code and VASP agreed within 0.05 eV on a centre and 1 point on a share nine times in ten, but another choice of orbitals often changes a share by 10 to 60% of itself, and typically moves a centre by 0.1 eV, or by 0.3 for an early metal's d and 0.7 for a metal's p."}, "notes": ["Our DFT code projects the states on free atoms' orbitals, made orthogonal by Löwdin's method, and our own script averages over energy, so counts and shares are approximate.", "A shell's centre is the mean energy of the middle 80% of its filled states, over all its element's atoms, and its marks are the means around their 10% and 90% points. Its count includes its share of the bonds, so a formally empty shell has one too.", "Energies are from the Fermi level, and states are counted down to −12 eV, or −17 for La 5d. A shell may have gaps between its marks, so its centre is a mean and needn't be a level. Weight in a distant band can pull a mark far out, and the centre too.", "Densities of states are of both spins, and are converged to about 5%, except beside narrow peaks and in dips. Those at the Fermi level are averaged over about 0.1 eV, so beside a steep edge they take in its tail.", "The rest of the states lies in shells that aren't named, such as most elements' outer s, or in no orbital, as between the atoms. Most metals' empty p shells aren't projected on, so their neighbours' counts and shares take in part of that weight.", "The empty d shell of Ca is projected on for the shares, and not for the counts.", "The d shells of Ca and La are wide enough to take in part of the neighbours' states, so their weight in the filled states and at the Fermi level can be too high.", "The f shell of La is empty in the free atom, so its count is mixed in from other states, and its weight in the filled states and at the Fermi level depends much on the projection.", "These states are calculated without spin–orbit coupling, which would split Pt 5d."], "caution": "The crystal's structure or ground state is in some doubt; see the notes after the results.", "structure": {"cell": {"a": 5.028, "c": 25.25}, "sites": [["Ca", "3a", 0, 0, 0], ["La", "6c", 0, 0, 0.1332], ["Ni", "6c", 0, 0, 0.3325], ["Ni", "18h", 0.166, 0.834, 0.2571], ["Pt", "3b", 0, 0, 0.5]], "relaxed_in": "r²SCAN", "starting_structure": "a calculated one from the Open Quantum Materials Database"}, "values": {"filled_shells": {"La 5d": {"electrons_per_atom": 2.5, "centre_eV": -2.95, "lower_mark_eV": -5.2, "upper_mark_eV": -0.9}, "La 4f": {"electrons_per_atom": 0.3, "centre_eV": -2.1, "lower_mark_eV": -4.3, "upper_mark_eV": -0.6}, "Ni 3d": {"electrons_per_atom": 8.9, "centre_eV": -1.86, "lower_mark_eV": -3.3, "upper_mark_eV": -0.7}, "Pt 5d": {"electrons_per_atom": 8.9, "centre_eV": -3.92, "lower_mark_eV": -4.9, "upper_mark_eV": -1.9}}, "states_at_the_fermi_level_per_eV_per_atom": 0.58, "mean_states_per_eV_per_atom_in_ranges_from_the_fermi_level": {"−1.5 to 0 eV": 1.81, "−0.3 to 0 eV": 0.63, "0 to 0.3 eV": 0.74, "0 to 1.5 eV": 0.64}, "shares_at_the_fermi_level_percent": {"Ni 3d": 70, "La 5d": 9, "Pt 5d": 2, "Ca 3d": 2, "La 4f": 1, "the rest": 16}, "states_at_the_fermi_level_per_eV_per_atom_of_its_element": {"Ca 3d": 0.14, "La 5d": 0.31, "La 4f": 0.039, "Ni 3d": 0.61, "Pt 5d": 0.17}}, "ground_state": {"method": "r²SCAN", "program": "our DFT code", "energy_above_hull_meV_per_atom": 65, "magnetic_order": "ferromagnetic", "kind_of_order_is_decided_in_this_method": false}, "notes_on_the_results": {"notes": ["Within 1.5 eV of the Fermi level the density of states, per eV and atom and averaged over about 0.1 eV, is highest (2.73) at −1.25 eV. Within 1.5 eV of the Fermi level it is lowest (0.48) at +0.60 eV.", "The remaining notes are on the crystal's structure and ground state.", "The magnetic order is undecided, since the lowest states are too close to rank with confidence. DFT often gives a metal weak moments that the real one lacks, so this one's may not be real."]}, "run_times": {"this_property": ["Our DFT code, r²SCAN single point with density of states, 2 runs (12 atoms, 8×8×8 k-mesh, 15×15×15 k-mesh for the density of states, spin-polarised): 94 s to 2.8 min each on 16 vCPUs.", "Of these, the runs added for the analysis of the shells (methods run: r²SCAN) used 25 vCPU-minutes.", "Of these, the runs added for the analysis of the Fermi level (methods run: r²SCAN) used 44 vCPU-minutes.", "A calculation may also rest on runs that weren't added for it."]}}